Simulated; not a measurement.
{"molecule": "Mg(OH)(OtBu)", "what": "The cross section and rate for the ionisation of (tert-butoxo)(hydroxo)magnesium by electrons, with its polarisability, in the gas", "formula": "C4H10MgO2", "ligands": {"OH": "hydroxo", "OtBu": "tert-butoxo"}, "about": "Each species is calculated as one molecule in vacuum, in its lowest form found. Molecules are chosen to fill series, and some have never been made.", "series": ["The ions of M(OH)(OtBu), in the gas", "The ions of Mg(OtBu)X, in the gas", "The ions of Mg(OH)X, in the gas"], "method": {"structure": "The lowest form found of the neutral, a singlet, from starts that the learned potential OrbMol-v2 proposed. It was relaxed in ωB97X-D3(BJ), in PySCF.", "cross_section": "The binary-encounter-Bethe (BEB) model of Kim and Rudd (Phys. Rev. A 50, 3954), a formula with no fitted constant, on the binding and kinetic energies of Hartree–Fock orbitals from PySCF 2.15.1. Those are in def2-TZVP. The level with the largest share (98%) of the orbital that ωB97X-D3(BJ)'s ion lacks is moved to ωB97M-V's vertical ionisation energy, as is any that lies above that, and the others keep Hartree–Fock's energies, which are often too deep. The rates depend strongly on those levels, so they're rougher than the peak. It's the total over all the ions that a collision gives, but leaves out excitation followed by autoionisation. Orbitals of like energies are listed together. Atoms beyond Ne have that basis uncontracted, and SBKJC core potentials, after Huo and Kim (Chem. Phys. Lett. 319, 576). Ionisation from those cores is left out.", "on_G₀W₀'s_levels": "The same sum, on ωB97X-D3(BJ)'s orbitals in that basis, with their binding energies from PySCF's G₀W₀ (density-fitted, by analytic continuation), and with no level moved. Each estimates a band of the photoelectron spectrum, without spin–orbit coupling, though beyond about 20 eV a real band often breaks up into satellites. Levels that DFT puts deeper than 40 eV only keep DFT's energies, and are marked so. A level's make-up is Löwdin's, in the free atoms' orbitals.", "dipole_and_polarisability": "ωB97M-V without its VV10 term, in PySCF, with all electrons in x2c-TZVPPall and diffuse functions. The polarisability is the electronic part alone, from the dipole in small static fields."}, "checks_against_measurements": ["On 13 measured peak cross sections of main-group molecules (etchants, CO2 and halides of Si, Ga, Ge and Sn), BEB on Hartree–Fock's levels is off by a mean of 1.54 Å² (20.6%), and it misses the limits that were set beforehand (20% in values, 50% in their differences, and 85% of those with the right sign). Its mean signed error is -9.8%, and its largest is 3.71 Å². Its differences between related molecules are 38% off, and 10 of the 11 that are clearly not zero have the right sign. On those 13, BEB on G₀W₀'s levels is off by 22.7%, and misses the limits too. On 7 more (alcohols, oxides of nitrogen and C2H2), which are too few to judge, the two are off by 12.5% and 20.6%, or 16.1% and 19.5% with a rough value for SiMe4.", "The rates, and the cross sections away from the peak, aren't checked.", "On 240 measured photoelectron bands up to 20 eV, of 50 small closed-shell molecules with no metal (matched in order), G₀W₀ is off by a mean of 0.24 eV (1.6%) and at most 1.0 eV, which passes the limit of 3% that was set beforehand. On 58 measured first bands of closed shells, many with heavy atoms, G₀W₀ is off by a mean of 0.15 eV (1.3%) and at most 0.5 eV, which passes the limit of 3% that was set beforehand. Radicals' aren't checked.", "On 16 measured polarisabilities (of hydrides, halides, three metallocenes and OsO4), ωB97M-V is off by a mean of 0.31 Å³ (3.6%), which passes the limit of 6% that was set beforehand, as do its trends. It had no case like this one, so this counts as unchecked."], "vertical_ionisation_energy_eV": {"ωB97M-V": 9.28, "PBE0-D3(BJ)": 9.03, "r²SCAN-D4": 8.74, "B2GP-PLYP-D3(BJ)": 9.4, "CCSD(T)": 9.46}, "Hartree–Fock_orbitals_[binding_eV,kinetic_eV,electrons]": [[10.8, 51.2, 4, "moved to the ionisation energy"], [12.2, 55.4, 4], [13.1, 36.1, 4], [13.6, 28.3, 2], [13.9, 39.3, 2], [14.6, 28.3, 4], [16.3, 29.5, 4], [16.7, 35.0, 2], [17.3, 49.0, 2], [20.0, 42.6, 2], [25.0, 34.7, 4], [28.1, 41.9, 2], [33.8, 72.7, 2], [34.9, 66.6, 2], [305.2, 436.0, 8], [557.5, 794.4, 4]], "BEB_cross_section_Å²": {"10 eV": 0.164, "12 eV": 0.643, "15 eV": 2.07, "20 eV": 5.66, "30 eV": 11.0, "50 eV": 15.6, "70 eV": 16.7, "100 eV": 16.5, "200 eV": 13.3, "500 eV": 7.87, "1000 eV": 4.79}, "its_peak": {"eV": 78, "Å²": 16.8}, "BEB_rate_coefficient_for_Maxwellian_electrons_m³_per_s": {"kT = 2 eV": {"value": 3.8e-16, "with_the_methods'_highest_and_lowest_ionisation_energies": [3.6e-16, 5e-16]}, "kT = 3 eV": {"value": 3.1e-15, "with_the_methods'_highest_and_lowest_ionisation_energies": [2.9e-15, 3.6e-15]}, "kT = 5 eV": {"value": 2.1e-14, "with_the_methods'_highest_and_lowest_ionisation_energies": [2e-14, 2.2e-14]}, "kT = 10 eV": {"value": 1.1e-13, "with_the_methods'_highest_and_lowest_ionisation_energies": [1.1e-13, 1.2e-13]}}, "on_G₀W₀'s_levels": {"G₀W₀_levels_[binding_eV,kinetic_eV,electrons,make-up]": [[9.6, 54.7, 4, "69% O 2p, 22% C 2p"], [11.0, 55.9, 4, "98% O 2p"], [12.2, 35.7, 4, "57% C 2p, 28% H 1s"], [12.9, 29.0, 2, "56% C 2p, 42% H 1s"], [13.0, 40.9, 2, "43% C 2p, 30% O 2p"], [13.8, 28.3, 4, "58% C 2p, 34% H 1s"], [15.1, 29.0, 4, "64% C 2p, 23% H 1s"], [15.7, 41.6, 2, "43% O 2p, 31% C 2p"], [16.1, 44.1, 2, "53% O 2p, 21% C 2p"], [18.1, 44.1, 2, "24% C 2p, 22% C 2s"], [22.1, 35.5, 4, "47% C 2s, 32% H 1s"], [24.3, 44.0, 2, "48% C 2s"], [29.3, 73.4, 2, "78% O 2s"], [29.4, 65.7, 2, "59% O 2s, 20% C 2s"], [279.3, 435.5, 8, "99% C 1s", "DFT's"], [521.2, 793.8, 4, "100% O 1s", "DFT's"]], "BEB_cross_section_Å²": {"10 eV": 0.08, "12 eV": 0.647, "15 eV": 2.57, "20 eV": 6.72, "30 eV": 12.6, "50 eV": 17.4, "70 eV": 18.5, "100 eV": 18.1, "200 eV": 14.4, "500 eV": 8.51, "1000 eV": 5.17}, "its_peak": {"eV": 75, "Å²": 18.5}, "BEB_rate_coefficient_for_Maxwellian_electrons_m³_per_s": {"kT = 2 eV": 4.2e-16, "kT = 3 eV": 3.6e-15, "kT = 5 eV": 2.4e-14, "kT = 10 eV": 1.3e-13}, "agreement": "Its first level, at 9.59 eV, is 3% above ωB97M-V's vertical ionisation energy without its spin–orbit shift. Its peak is 10% above that on Hartree–Fock's levels, and its rate at kT = 3 eV is 15% above theirs."}, "in_ωB97M-V": {"dipole_moment_D": 0.36, "mean_polarisability_Å³": 11.9}, "atoms_in_ωB97X-D3(BJ)_Å": "Mg 0.000 0.000 0.000; O -1.391 0.914 -0.574; H -2.153 1.382 -0.892; C 3.179 -0.595 2.127; C 2.544 -1.524 1.083; C 2.159 -2.859 1.735; C 3.529 -1.768 -0.068; O 1.390 -0.918 0.574; H 2.467 -0.404 2.946; H 4.094 -1.032 2.559; H 3.441 0.370 1.665; H 1.438 -2.687 2.551; H 3.039 -3.376 2.152; H 1.687 -3.520 0.991; H 4.456 -2.248 0.285; H 3.068 -2.419 -0.828; H 3.794 -0.812 -0.548", "run_times": ["ωB97X-D3(BJ) relaxations of a neutral species, with its vibrations, and its single points in four functionals and with spin–orbit coupling, and its ions at that structure, its Hartree–Fock orbitals and its dipole in small fields, in PySCF (17 atoms): 564 s on 8 vCPUs (Intel Xeon).", "ωB97X-D3(BJ) single points of a neutral and its cation, with the neutral's Hartree–Fock orbitals and G0W0 levels, in PySCF (17 atoms): 71 s on 8 vCPUs (AMD EPYC)."]}